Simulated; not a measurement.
{"formula": "Li2Sc2PaSe6", "space_group": "C2/m", "property": "relaxed structure and formation energy", "method": {"name": "r²SCAN", "program": "dft", "known_error": "On compounds of Pa to Cm in our tests, with or without rVV10, it missed over 50 measured formation enthalpies by 0.07 to 0.08 eV per atom and 147 volumes by 2.2% on average. Its competing phases and elements may have used any of our builds. Put on one zero, their energies agreed within 0.13 meV per atom in nine of ten, but about one magnetic run in fifty ended in another state."}, "notes": ["A learned potential took the relaxation's first steps, and DFT finished it. No distortion of lower symmetry was looked for, except any that an order of spins or orbitals brings, so the crystal may be unstable against one.", "The values with spin–orbit coupling rest on a further run, with no atom moved and the spins started along c. All the others leave it out. With Pa to Cm we haven't tested the coupling's effect on the formation energy against measurement, and it can differ much between functionals and between programs.", "The hull is built from a list of measured and predicted phases of these elements, in the same method. Most of those were relaxed by a learned potential and then loosely by DFT, which in a few left the potential's cell as it was.", "In our tests the cohesive energies of 22 transition metals missed by 0.4 eV per atom on average, and a compound carries its elements' errors in proportion.", "In our tests the cohesive energies of Th to Cm missed by up to 1 eV per atom.", "A label such as Se1 counts that element's sites, in the structure's order.", "Our list of phases has no other structure of this formula, so none was compared.", "Few compounds of Pa have been made, so a missing competing phase is likelier than usual.", "A partly filled 5f shell has several states in r²SCAN, and a calculation can end in one that is up to 0.1 eV per atom above the lowest, with another gap and another ranking of the magnetic orders.", "The moments on protactinium are the spins alone, without the orbital moment, which opposes the spin and is usually as large or larger. The real moments on protactinium, and their order, may be quite different, or they may vanish.", "Protactinium has no stable isotope, so this crystal is radioactive.", "Its two gaps alone don't show whether spin–orbit coupling has inverted the bands.", "With spin–orbit coupling a gap in r²SCAN is usually too narrow, unless the bands are inverted, so it needn't be nearer the real one than the gap without.", "r²SCAN can choose the wrong magnetic order, or give one to a crystal that really has none."], "caution": "Some of these results are doubtful; see the notes after them.", "values": {"formation_energy_eV_per_atom": -1.755, "energy_above_hull_meV_per_atom": 23, "cohesive_energy_eV_per_atom": 4.73, "band_gap_eV": 0.29, "gap_is_direct": false, "least_direct_gap_eV": 0.32, "density_g_per_cm3": 5.1, "volume_Å3_per_atom": 23.95, "magnetic_order": "ferromagnetic", "kind_of_order_is_decided_in_this_method": false, "net_moment_μB_per_formula_unit": 1.0, "formation_energy_with_spin_orbit_eV_per_atom": -1.754, "band_gap_with_spin_orbit_eV": 0.15, "dimensions_of_bonding": 3, "is_polar": false, "nearest_neighbours_Å": {"Sc–Se": 2.72, "Li–Se": 2.75, "Pa–Se": 2.84}, "neighbours": {"Li": "6 Se (2 at 2.75, 2 at 2.86 and 2 at 2.87 Å) [LiSe₆ octahedron, angles 87 to 94°]", "Sc": "6 Se (2 at 2.72, 2 at 2.74 and 2 at 2.75 Å) [ScSe₆ octahedron]", "Pa": "6 Se (2 at 2.84 and 4 at 2.85 Å) [PaSe₆ octahedron, angles 86 to 94°]", "Se1": "2 Sc at 2.74 Å, 1 Pa at 2.84 Å and 2 Li at 2.87 Å", "Se2": "2 Sc at 2.72 and 2.75 Å, 2 Li at 2.75 and 2.86 Å and 1 Pa at 2.85 Å"}, "shortest_distances_of_other_pairs_Å": {"Li–Sc": 3.94, "Li–Li": 3.95, "Sc–Pa": 3.95, "Sc–Sc": 3.96, "Li–Pa": 3.97}, "lowest_mixture_of_other_formulas": [{"formula": "LiScSe2", "space_group": "R-3m", "share_of_atoms": 0.727, "formation_energy_eV_per_atom": -1.831, "structure_is_by_analogy": true}, {"formula": "PaSe2", "space_group": "Pnma", "share_of_atoms": 0.273, "formation_energy_eV_per_atom": -1.641, "structure_is_by_analogy": true}], "energy_above_that_mixture_meV_per_atom": 23}, "structure": {"cell": {"a": 6.85, "b": 11.919, "c": 6.855, "beta": 109.72}, "sites": [["Li", "4g", 0, 0.1676, 0], ["Sc", "4h", 0, 0.3341, 0.5], ["Pa", "2c", 0, 0, 0.5], ["Se", "4i", 0.2635, 0, 0.2573], ["Se", "8j", 0.2491, 0.3252, 0.2588]], "relaxed_in": "r²SCAN", "before_relaxation": {"source": "a calculated one from the Alexandria database", "space_group": "C2/m", "cell": {"a": 6.811, "b": 11.82, "c": 6.871, "beta": 109.43}, "sites": [["Li", "4g", 0, 0.1666, 0], ["Sc", "4h", 0, 0.3337, 0.5], ["Pa", "2c", 0, 0, 0.5], ["Se", "4i", 0.2593, 0, 0.2554], ["Se", "8j", 0.2498, 0.3279, 0.2558]]}}, "notes_on_the_results": {"notes": ["Through its 6 Se, Li shares edges with 3 Li, 4 Sc and 2 Pa, and corners with 4 Sc and 2 Pa. Through its 6 Se, Sc shares edges with 4 Li, 3 Sc and 3 Pa, and corners with 4 Li. Through its 6 Se, Pa shares edges with 4 Li and 6 Sc, and corners with 4 Li.", "The formation energy is relative to bcc Li, hcp Sc (ferromagnetic in r²SCAN, unlike the real metal; the moments lower that metal by about 40 meV per Sc atom), tetragonal Pa and trigonal Se.", "The magnetic order is undecided, since the lowest states are too close to rank with confidence.", "The band gap is indirect, from Γ to the zone-boundary point k = (0.5, 0.5, −0.5). Both edges of the gap belong to the majority spin. The least direct gap within one spin lies at the zone-boundary point k = (0, 1, 0). r²SCAN puts the filled 5f levels of protactinium too high and the empty ones too low, so the real gap may be much wider than r²SCAN's. Here k is in the reciprocal axes of the conventional cell."]}, "run_times": {"relaxation_and_ground_state": ["The learned potential PET-MAD, first guess at the structure, which DFT may not use (11 atoms): 9 s on 4 vCPUs (AMD EPYC).", "r²SCAN single point, 5 runs (11 atoms): from 16 s (80 k-points, light settings) to 40 s (96 k-points, spin-polarised, light settings) on 4 vCPUs (Intel Xeon), summing to 2.5 min.", "r²SCAN single point, 10 runs (spin-polarised): from 16 s (22 atoms, 40 k-points, light settings) to 44 s (44 atoms, 20 k-points, light settings) on 16 vCPUs (Intel Xeon), summing to 4.5 min.", "r²SCAN relaxation (11 atoms, 84 k-points, spin-polarised, 5 steps): 24 s on 16 vCPUs (Intel Xeon).", "r²SCAN single point with band energies, 2 runs (11 atoms, 192 k-points, spin-polarised): 30 s (bands at 18 k-points) and 35 s (bands at 150 k-points) on 16 vCPUs (Intel Xeon).", "r²SCAN single point with band energies (11 atoms, 60 k-points, bands at 12 k-points, spin-polarised): 45 s on 4 vCPUs (Intel Xeon).", "r²SCAN+SOC single point with band energies, 2 runs (11 atoms, 60 k-points): 34 s (bands at 12 k-points) and 40 s (with a search for the band edges over many further k-points) on 16 vCPUs (Intel Xeon).", "Together these used 2.1 vCPU-hours."]}}